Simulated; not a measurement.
{"formula": "NbON", "space_group": "Fdd2", "property": "spin–orbit splittings at the band edges", "method": {"name": "r²SCAN with spin–orbit coupling", "program": "dft", "known_error": "In our tests on 11 semiconductors with no atom heavier than tellurium, r²SCAN's split-off energies were typically 5% under the measured ones (in Carrier and Wei, arXiv:cond-mat/0403409), while its gaps are usually too narrow, and its spin splittings have had only one test against measurement (Sakano et al., arXiv:1205.3005)."}, "notes": ["The bands, and so the gap, were made self-consistent with spin–orbit coupling, with no atom moved.", "Coordinates of k are in the reciprocal axes of the conventional cell.", "The remaining notes are on the crystal's structure and ground state.", "The gap in r²SCAN is typically 20 to 30% too narrow, by our tests."], "values": {"r²SCAN_gap_without_the_coupling_eV": 1.44, "r²SCAN_gap_with_the_coupling_eV": 1.44, "valence_top_at": "near k = (0, 0, 0.2)", "conduction_bottom_at": "Γ", "valence_spin_splitting_meV": 0, "conduction_spin_splitting_meV": 0, "conduction_spin_splitting_coefficient_α_eV_Å": 0.06}, "measured": ["Measured on NbNO (P21/c): band gap 2.1 eV (film).", "Measured on NbNO (P21/c): optical gap 2.1 eV (at an unstated temperature, on a film)."], "structure": {"cell": {"a": 8.153, "b": 10.002, "c": 6.361}, "sites": [["Nb", "16b", 0.0502, 0.2265, 0], ["O", "16b", 0.091, 0.1492, 0.2861], ["N", "16b", 0.0293, 0.1251, 0.7184]], "relaxed_in": "r²SCAN", "starting_structure": "a calculated one from the Alexandria database"}, "ground_state": {"method": "r²SCAN", "program": "dft", "energy_above_hull_meV_per_atom": 71, "magnetic_order": "none"}, "notes_on_the_results": {"notes": ["Without the coupling, neither edge is a threefold level that lies clear of the other bands, so no split-off energy is given.", "Spins at the valence edge: the band's two branches lie within 1 meV of each other. The edge lies 0.196 Å⁻¹ from Γ, where time reversal makes them meet, and 36 meV higher than the band there. That is more than the splitting, so the edge has been moved by something else, and no Rashba coefficient describes it.", "Spins at the conduction edge: the band's two branches lie within 1 meV of each other. Near Γ they part by 2αk, with a linear coefficient α of 0.06 eV Å along [0 1 0] and next to nothing across it. The spins keep mostly to one axis, along [1 0 0]. Their component along it makes up 100% of their squared length, with each direction of k weighted by its splitting squared.", "The remaining notes are on the crystal's structure and ground state.", "The crystal lies 71 meV per atom above another structure of this formula, a measured one (COD 1525453) in space group P2_1/c."]}, "run_times": {"this_property": ["r²SCAN+SOC single point with band energies (12 atoms, 72 k-points, with a search for the band edges): 88 s on 16 vCPUs (Intel Xeon)."]}}